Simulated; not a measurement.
{"formula": "Ba3(BO3)P", "space_group": "P6_3/mmc", "property": "surface energy and band edges", "of": {"face": "(1 1 -2 4)", "termination": "O, with Ba at 0.09 Å beneath it as cut"}, "method": {"name": "r²SCAN on a slab, with HSE06 for the band edges that are marked so", "program": "dft", "known_error": "In our tests on ten faces, ionisation energies were on average 0.4 eV off in HSE06 and 0.8 in r²SCAN, and up to 1.1 and 1.7 too low (MgO), and seven faces' affinities 0.3 and 0.4 eV off on average, and up to 0.9 and 1.2; the surface energy is untested."}, "notes": ["The band edges are the crystal's own, and leave out the face's states in the gap.", "The cut breaks 12.0 Ba–O (2.73 to 2.76 Å) and 7.2 Ba–P (3.40 to 3.46 Å) bonds per nm², for the two new faces together.", "The slab is bare and stoichiometric. A learned potential (PET-OMat) chose its cut and starting positions, from which r²SCAN relaxed it, with its middle held. A reconstruction may have been missed.", "The remaining notes are on the crystal's structure and ground state.", "The gap in r²SCAN is typically 20 to 30% too narrow, by our tests."], "caution": "Some of these results are doubtful; see the notes after them.", "structure": {"cell": {"a": 5.515, "c": 13.615}, "sites": [["Ba", "2b", 0, 0, 0.25], ["Ba", "4f", "1/3", "2/3", 0.5989], ["B", "2c", "1/3", "2/3", 0.25], ["P", "2a", 0, 0, 0], ["O", "6h", 0.4785, 0.957, 0.25]], "relaxed_in": "r²SCAN", "starting_structure": "a measured one from the Crystallography Open Database", "slab": {"atoms": 128, "thickness_A": 17.1, "surface_cell": {"a": 9.55, "b": 17.52, "gamma": 90.0}}}, "values": {"surface_energy_J_per_m2": 0.65, "ionisation_energy_eV": 1.68, "electron_affinity_eV": -0.08, "ionisation_energy_hse06_eV": 1.94, "electron_affinity_hse06_eV": -0.32, "gap_at_face_eV": 0.94, "empty_surface_states_below_conduction_bottom_eV": 0.81, "tensile_surface_stress_averaged_over_directions_N_per_m": 0.0, "outer_atoms_move_out_from_slab_middle_A": {"O": 0.04}}, "ground_state": {"method": "r²SCAN", "program": "dft", "energy_above_hull_meV_per_atom": 0, "magnetic_order": "none"}, "notes_on_the_results": {"notes": ["The ionisation energy lies outside the usual range, so it may be wrong.", "Relaxing moves Ba atoms by up to 2.8 Å, so the values are of a face that has rearranged, and may no longer end as it was cut.", "The lowest of the face's empty states lies only 0.74 eV under the vacuum level, and so may reach well outside the face."]}, "run_times": {"this_property": ["The learned potential PET-OMat, first guess at the structure, which DFT may not use (16 atoms): 9 s on 4 vCPUs (AMD EPYC).", "The learned potential PET-OMat, screening and relaxations of candidate slabs, 4 runs (at most 128 atoms): from 67 s (1 face) to 11 min (13 faces) on 16 vCPUs, summing to 18 min.", "r²SCAN relaxation in a fixed cell, 6 runs (cell with vacuum): from 22 s (32 atoms, 6 k-points, 7 steps) to 1.7 min (80 atoms, 6 k-points, 7 steps) on 16 vCPUs (AMD EPYC), summing to 6.9 min.", "r²SCAN single point, 14 runs: from 11 s (16 atoms, 500 k-points) to 2.5 min (64 atoms, 60 k-points, cell with vacuum) on 16 vCPUs (AMD EPYC), summing to 12 min.", "r²SCAN single point, 7 runs: from 8 s (16 atoms, 32 k-points) to 40 s (32 atoms, 16 k-points, cell with vacuum) on 4 vCPUs (AMD EPYC), summing to 2.9 min.", "r²SCAN single point with band energies, 3 runs (cell with vacuum): from 61 s (64 atoms, 18 k-points, bands at 18 k-points) to 5.0 min (80 atoms, 18 k-points, bands at 22 k-points) on 16 vCPUs (AMD EPYC), summing to 9.3 min.", "r²SCAN single point with band energies (16 atoms, 32 k-points, bands at 1 k-point): 8 s on 4 vCPUs (AMD EPYC).", "HSE06 single point with band energies (16 atoms, 32 k-points, bands at 1 k-point): 22 s on 16 vCPUs (AMD EPYC).", "HSE06 single point (80 atoms, 2 k-points, cell with vacuum): 48 min on 32 vCPUs (AMD EPYC).", "HSE06 single point, 2 runs (6 k-points, cell with vacuum): 6.8 min (32 atoms) and 30 min (48 atoms) on 16 vCPUs (AMD EPYC).", "Together these used 48 vCPU-hours.", "These runs were for 5 cuts of its faces together."]}}